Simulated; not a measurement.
{"formula": "LaMoO4", "space_group": "P4/nbm", "property": "vacancy", "of": {"defect": "Mo vacancy", "charge": 0}, "method": {"name": "r²SCAN+U (U = 2.7 eV on Mo) supercell, relaxed in a fixed cell", "program": "dft", "known_error": ""}, "notes": ["Only the neutral defect was calculated, though in a crystal with a gap a charged one may cost less.", "The remaining notes are on the crystal's structure and ground state.", "The gap in r²SCAN+U may be too narrow, but a U on Mo or W can also open a gap in a crystal that is really a metal.", "r²SCAN+U can choose the wrong magnetic order, or give one to a crystal that really has none.", "A U can give moments to a compound with one d electron that really has none, as it does the metal SrVO₃, and VO₂, whose ions really pair."], "caution": "Some of these results are doubtful; see the notes after them.", "structure": {"origin_choice": 2, "cell": {"a": 5.697, "c": 5.173}, "sites": [["La", "2a", 0.25, 0.25, 0], ["Mo", "2d", 0.75, 0.25, 0.5], ["O", "8m", 0.0773, 0.9227, 0.2626]], "relaxed_in": "r²SCAN+U (U = 2.7 eV on Mo)", "starting_structure": "a calculated one from the Alexandria database"}, "values": {"formation_energy_with_its_atom_put_in_its_element_eV": null, "element_as": null, "change_of_net_moment_muB": null}, "ground_state": {"method": "r²SCAN+U", "program": "dft", "energy_above_hull_meV_per_atom": 38, "magnetic_order": "antiferromagnetic"}, "notes_on_the_results": {"notes": ["Those differ slightly, which adds to the error of any difference between the runs, and can by itself fail a check.", "Its energy isn't settled. The crystal itself has a lower form, into which the defect lets it relax. With the atom put back, the supercell of 96 atoms relaxes to 8 meV per atom under the crystal, or 0.74 eV in all. There O has moved furthest, by 0.39 Å, and to within 0.1 Å the space group is C2. In a supercell of 96 atoms that repeats every 11.4 Å, the calculation gave 3.35 eV for the vacancy, against Mo's fitted energy. The vacancy is set against the supercell relaxed without it, which lies 0.74 eV under the undistorted crystal. The cell's net moment changed by 2.00 μB. A lone vacancy's energy in this crystal may be very different, so nothing here counts as a value. A learned potential (PET-OMat) gave DFT its first guess. Five further starting structures for DFT had a new bond or two between the vacancy's anions, or one anion moved into the empty site. One of the second kind gave the lowest form. Its lead over the other forms may include the crystal's own gain.", "The remaining notes are on the crystal's structure and ground state.", "The crystal's relaxation began in space group Pnc2 with 12 atoms in the primitive cell, and ended within 0.03 Å of the higher symmetry of space group P4/nbm.", "Another structure of this formula, one from Alexandria in space group C2/c, lies 28 meV per atom below the crystal."]}, "run_times": {"this_property": ["The learned potential PET-OMat, relaxations of a supercell with a vacancy (95 atoms, 1 defect position): 6.8 min on 16 vCPUs (AMD EPYC).", "r²SCAN+U relaxation in a fixed cell, 24 runs (8 k-points, spin-polarised): from 6.5 min (95 atoms, 14 steps) to 32 min (95 atoms, 33 steps) on 16 vCPUs (AMD EPYC), summing to 5.7 h.", "r²SCAN+U single point (12 atoms, 64 k-points, spin-polarised): 24 s on 4 vCPUs (AMD EPYC).", "r²SCAN+U single point, 4 runs (spin-polarised): from 26 s (12 atoms, 288 k-points) to 6.7 min (96 atoms, 36 k-points) on 16 vCPUs (AMD EPYC), summing to 17 min.", "r²SCAN+U relaxation in a fixed cell, 2 runs (95 atoms, 8 k-points, spin-polarised): 50 min (13 steps) and 85 min (20 steps) on 16 vCPUs (AMD EPYC).", "Together these used 134 vCPU-hours.", "Its runs, timed or not, include those on the perfect crystal, but not any shared ones behind its element's energy."]}}